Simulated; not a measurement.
{"formula": "SnS2", "space_group": "P6_3mc", "property": "pair of antisites", "of": {"defect": "S and Sn on each other's sites", "ends_as": "another defect, in which an exchanged atom lies far from the site that it was given", "charge": 0}, "method": {"name": "r²SCAN+rVV10 supercell, relaxed in a fixed cell", "program": "dft", "known_error": "It wasn't checked against measurement; in our tests larger cells changed it by up to 0.52 eV, and may change it by more where the two atoms aren't neighbours or leave their sites."}, "notes": ["Two nearby atoms of unlike elements, from among S and Sn, were exchanged in a supercell of 72 atoms that repeats every 11.9 Å, and all atoms were relaxed in the fixed cell.", "Only the neutral defect was calculated, though in a crystal with a gap a charged one may cost less.", "An element's sites are numbered in the order in which the structure lists them.", "The values leave out spin–orbit coupling.", "The remaining notes are on the crystal's structure and ground state.", "The gap in r²SCAN+rVV10 is typically 20 to 30% too narrow, by our tests."], "structure": {"cell": {"a": 3.661, "c": 11.943}, "sites": [["Sn", "2b", "1/3", "2/3", 0], ["S", "2a", 0, 0, 0.1227], ["S", "2b", "1/3", "2/3", 0.3774]], "relaxed_in": "r²SCAN+rVV10", "starting_structure": "a calculated one from the Materials Project"}, "values": {"energy_to_exchange_two_nearby_atoms_eV": 4.04}, "ground_state": {"method": "r²SCAN+rVV10", "program": "dft", "energy_above_hull_meV_per_atom": 0, "magnetic_order": "none"}, "notes_on_the_results": {"notes": ["The cheapest pair is S2–Sn (2.57 Å), whose exchange takes 4.04 eV.", "The exchanged Sn ends 1.5 Å from the site that it was given, so the energy is that of what the swap turns into, and not of a plain pair of antisites. The distances that shorten by 0.4 Å or more, to under 3.6 Å, are 2 S–S from 2.57 to 2.07 Å, 2 S–Sn from 3.66 to 2.63 Å and 2 S–Sn from 3.70 to 3.19 Å. In all, 2 S and 1 Sn move by 0.6 to 1.5 Å.", "The crystal's gap in r²SCAN+rVV10 is 1.56 eV, and the swap leaves 4.0 electrons in it, about 1.0 eV above the valence band.", "A learned potential (PET-OMat) gave DFT its first guesses. It also pushed the atoms around this pair to look for other minima, and the lowest that it reached in that way led DFT to the form that counts. Also relaxed: S2–Sn (2.57 Å) from its first guess, 0.39 eV higher; S1–Sn (2.57 Å), 0.42 eV higher."]}, "run_times": {"this_property": ["The learned potential PET-OMat, relaxations of a supercell with an antisite pair (72 atoms, 2 defect positions): 57 s on 16 vCPUs (AMD EPYC).", "r²SCAN+rVV10 relaxation in a fixed cell, 4 runs (72 atoms, 2×2×2 k-mesh): from 48 s (7 steps) to 87 s (12 steps) on 16 vCPUs (AMD EPYC), summing to 4.4 min.", "r²SCAN+rVV10 single point, 7 runs (72 atoms): from 52 s (2×2×2 k-mesh, spin-polarised) to 68 s (3×3×3 k-mesh) on 16 vCPUs (AMD EPYC), summing to 6.8 min.", "r²SCAN+rVV10 single point, 2 runs (6 atoms): 5 s (96 k-points) and 10 s (324 k-points) on 4 vCPUs (AMD EPYC).", "Together these used 3.2 vCPU-hours.", "Its runs, timed or not, include those on the perfect crystal."]}}